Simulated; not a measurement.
{"formula": "SrAgIn4", "space_group": "Cmcm", "property": "orbital make-up of the electronic states", "method": {"name": "r²SCAN, with Löwdin's projections of the states", "program": "our DFT code", "known_error": "In our tests on 61 crystals, our DFT code and VASP agreed within 0.05 eV on a centre and 1 point on a share nine times in ten, but another choice of orbitals often changes a share by 10 to 60% of itself, and typically moves a centre by 0.1 eV, or by 0.3 for an early metal's d and 0.7 for a metal's p."}, "notes": ["Our DFT code projects the states on free atoms' orbitals, made orthogonal by Löwdin's method, and our own script averages over energy, so counts and shares are approximate.", "A shell's centre is the mean energy of the middle 80% of its filled states, over all its element's atoms, and its marks are the means around their 10% and 90% points. Its count includes its share of the bonds, so a formally empty shell has one too.", "Energies are from the Fermi level, and states are counted down to −12 eV, or −17 for In 5s and In 5p. A shell may have gaps between its marks, so its centre is a mean and needn't be a level. Weight in a distant band can pull a mark far out, and the centre too.", "Densities of states are of both spins, and are converged to about 5%, except beside narrow peaks and in dips. Those at the Fermi level are averaged over about 0.1 eV, so beside a steep edge they take in its tail.", "The rest of the states lies in shells that aren't named, such as most elements' outer s, or in no orbital, as between the atoms. Most metals' empty p shells aren't projected on, so their neighbours' counts and shares take in part of that weight.", "The empty d shell of Sr is projected on for the shares, and not for the counts.", "The d shell of Sr is wide enough to take in part of the neighbours' states, so its weight at the Fermi level can be too high.", "These states are calculated without spin–orbit coupling, which would split In 5p."], "structure": {"cell": {"a": 4.666, "b": 17.394, "c": 7.658}, "sites": [["Sr", "4c", 0, 0.3764, 0.25], ["Ag", "4c", 0, 0.7272, 0.25], ["In", "4a", 0, 0, 0], ["In", "4c", 0, 0.566, 0.25], ["In", "8f", 0, 0.179, 0.0526]], "relaxed_in": "r²SCAN", "starting_structure": "a calculated one from the Alexandria database"}, "values": {"filled_shells": {"Ag 4d": {"electrons_per_atom": 9.7, "centre_eV": -5.56, "lower_mark_eV": -6.3, "upper_mark_eV": -4.6}, "In 5s": {"electrons_per_atom": 1.3, "centre_eV": -5.31, "lower_mark_eV": -8.3, "upper_mark_eV": -1.6}, "In 5p": {"electrons_per_atom": 2.2, "centre_eV": -2.88, "lower_mark_eV": -6.9, "upper_mark_eV": -0.6}}, "states_at_the_fermi_level_per_eV_per_atom": 0.3, "mean_states_per_eV_per_atom_in_ranges_from_the_fermi_level": {"−1.5 to 0 eV": 0.42, "−0.3 to 0 eV": 0.29, "0 to 0.3 eV": 0.31, "0 to 1.5 eV": 0.38}, "shares_at_the_fermi_level_percent": {"In 5p": 57, "In 5s": 19, "Sr 4d": 17, "Ag 4d": 3, "the rest": 5}, "states_at_the_fermi_level_per_eV_per_atom_of_its_element": {"Sr 4d": 0.3, "Ag 4d": 0.046, "In 5s": 0.084, "In 5p": 0.26}}, "ground_state": {"method": "r²SCAN", "program": "our DFT code", "energy_above_hull_meV_per_atom": 6, "magnetic_order": "none"}, "notes_on_the_results": {"notes": ["Within 1.5 eV of the Fermi level the density of states, per eV and atom and averaged over about 0.1 eV, is highest (0.55) at −1.30 eV. Within 1.5 eV of the Fermi level it is lowest (0.29) at −0.20 eV."]}, "run_times": {"this_property": ["Our DFT code, r²SCAN single point with density of states, 2 runs (12 atoms, 320 k-points, 2,025-point k-mesh for the density of states): 61 to 62 s each on 16 vCPUs (AMD EPYC).", "Of these, the runs added for the analysis of the shells (methods run: r²SCAN) used 17 vCPU-minutes.", "Of these, the runs added for the analysis of the Fermi level (methods run: r²SCAN) used 16 vCPU-minutes.", "A calculation may also rest on runs that weren't added for it."]}}